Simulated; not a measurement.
{"film": "NiSi", "face": "NiSi(111)", "precursor": "NiCp2", "co_reactants": ["SiH3Cl"], "abbreviations": {"CpH": "cyclopentadiene, C5H6", "Cp": "cyclopentadienyl, C5H5"}, "about": "A calculated cycle of thermal atomic layer deposition (ALD), in growth on one face of the film itself, so it says nothing of nucleation on another material. Its values are calculated, and use a measurement only where they say so. The precursor and the process may never have been tried, and volatility wasn't calculated. * marks an adsorbed species, (g) a gas and (s) a solid. Formulas show which atoms are joined, and no multiple bonds.", "caveat": "In rev-vdW-DF2's tests of this slab with Cl, CO and an adatom, a finer k-mesh than the energies' moved an energy of adsorption by up to 0.01 eV (0.8%), a wider cell (where the site was the same) by 0.009 eV (0.7%), and more held layers by 0.03 eV (2.3%), where the percentages are of those energies' mean size.", "series": ["Thermal ALD on NiSi(111) with SiH3Cl, in which the metal's precursor changes", "Thermal ALD on NiSi(111) from NiCp2, in which the co-reactant changes", "Thermal ALD from NiCp2 and SiH3Cl, in which the film or its face changes"], "conditions": "NiCp2 at 10 Pa for 2 s, then SiH3Cl at 100 Pa for 10 s, each followed by 5 s in vacuum.", "method": {"slab": "The slab was cut from the crystal at rev-vdW-DF2's lattice (a = 5.156, b = 3.364, c = 5.600 Å), and is 8.2 Å thick, with its lowest 57% of atoms held and Ni and Si outermost. In rev-vdW-DF2 it had the lowest surface energy, by only 1 to 3%, of 39 endings of 9 low-index faces that aren't polar, each in its smallest cell, at chemical potentials midway between those of the film's equilibria with its two neighbouring solids.", "dft": "Plane-wave PAW DFT in our DFT code. Each adsorbed fragment and each step was calculated alone on a slab about 11 to 14 Å wide. Learned potentials proposed poses and paths, and rev-vdW-DF2 gave the structures and the adsorbates' harmonic vibrations. r²SCAN+rVV10, optB88-vdW and RPBE are single points on those. optB88-vdW is close kin to rev-vdW-DF2, so their agreement shows little. RPBE has no dispersion, and can leave a molecule unbound on those structures, which acts as a false barrier to its landing, so its kinetics means little for bulky precursors.", "network": "The steps were listed by rule: the loss of each ligand, the scissions of small fragments, chosen transfers of H and of ligands, and the ways to volatile products. A step outside that list may be faster. A metal complex or silane that any of our cycles doses is taken only in the pose in which it lands, even where a step makes it on the face. Some have a form that is lower by 0.2 to about 2 eV, so such a step can be far too slow. A larger ligand breaks down only by the one or two routes that a rough search with the learned potential PET-MAD found easiest, and takes H in one order. That choice matters: for one Ru precursor, adding other cycles' carbon fragments cut the growth 7 to 600 times, and the precursor's own deposition thousands of times.", "rates": "Harmonic transition-state theory, on the adsorbates' own modes less a saddle's lowest, with those under 50 cm⁻¹ raised to that, and ideal gases with their full entropy. There's no tunnelling, and equivalent paths count once. Diffusion and a molecule's landing in its adsorbed state are assumed to have no barrier. An atom joins or leaves a solid, with no barrier, as a bare adatom. On a flat face a lone one usually lies well above the solid, so the last ligand may leave more easily at a real step or island. A metal atom can also do so with one of the face's O, as at a kink, and in a further run with one halogen. Either can give etching, which may or may not be real. Where DFT's layers of a compound film's own elements, or of Al or Zn, gather into islands, atoms also pass straight between those and the solids, which can speed etching as well as growth, though a step's values are a lone adatom's. Other atoms first have to leave theirs.", "simulation": "Our own mean-field rate equations, with 15 sites a nm² and nothing fitted to measurements, ran from the clean face for up to 100 cycles. Residues can go on building up for thousands, so even a growth that isn't marked as still changing may later fall, or stop. By-products never return, one with a metal, Si or B but no C or H leaves no faster than its vapour pressure in that functional allows (where it isn't also a reactant, and the calculated solids and 100 Pa of O2 can make it up; RPBE's is often many powers of ten above the others', and can give false etching), and the face keeps its structure. In a cycle, residues stay on top and block the face, and a solid that their chemical potentials favour is only noted. The precursor was also run by itself, on the steps that all its cycles on this face share, and once more with its metal's carbides, nitrides, oxides and phosphides free to grow and one atomic layer of the film within reach. Any carbon of its own can also become graphite, with no barrier, in a third such run, and in no other. In those three its own O, and its N except on a nitride, are crowded as its other fragments are. No other solid has a surface of its own, so the model can miss the growth of an oxide that ends a real window. The cycles ended sooner only where they repeated exactly, or were very slow to integrate. Any others are marked as still changing if their deposit varied by over 5% plus 0.005 atoms a nm² in the last 30, unless they swing. A swing's mean can depend on the time steps. The metal and each calculated compound of the film's two elements can grow, with no barrier to nucleation or to mixing, though a bare metal atom reaches a compound only through its pure solid, and one atomic layer of the earlier film can react in each cycle, or in the whole of a reactant's run by itself. Many windows rest on that depth. Si or B that nothing takes up stays adsorbed, so its dose limits itself by assumption. Bare foreign adatoms that are under 1e-20 a site name no solid, unless the face also holds islands of them, or bare carbon chains.", "crowding": "A fragment's binding weakens as in DFT's layers of it, or of one with the same two or more atoms other than H, and steeply beyond the densest, which a small cell can make too sharp for a large ligand. Any other, and NH3, is raised by the layer's spreading pressure times its van der Waals footprint, and if it's volatile by at most its binding. Any attraction in DFT's layers is left out, unless single atoms gather into islands. A gas with a calculated vapour pressure counts as volatile above 1e-4 Pa, a sharp switch that can itself start or stop the growth. Only this cycle's own layers lend their curves, so another cycle on this face may crowd the same fragment differently. A molecule that may lie on top of the layer takes almost no room, so one that evaporates slowly can pile up past a layer. A metal complex's saddle is raised as its reactants are, and any other by the mean of its two sides. There are no hydrogen bonds between unlike species, so NH3 and H2O are hindered too much. In 5678 of our rev-vdW-DF2 calculations of a fragment or a saddle in a layer of another, made after this rule was chosen, the mean rise was 0.52 eV, and 0.80 eV by this rule, whose mean error was 0.50 eV (77% of the rises' mean size). 40% of those layers were of O, CO, Cl or F, and 75% on pure metals. A full layer can jam, since a step's products need their whole size in it, which can give a false lack of growth. Growth can be very sensitive to those sizes: making one residue 7% smaller cut one cycle's a hundredfold, and giving fragments that differ only in H their own sizes, in place of one, moved some onsets by over 200 K, in several functionals alike. The model also assumes that H crowds only H, that bare metal atoms crowd only each other, that a co-reactant's own O, N, halogen, Si, B, Al or Zn species crowd only each other (but for O beside a halide or oxide precursor), and that all the rest crowd each other. In DFT's layers those groups do crowd each other. The assumption stands in for a real layer's defects and for reactions on top of it, so the groups' amounts can add up to more than a real face holds. One further run has a single group. Where a layer was calculated in two cells, and its lone fragment binds more strongly in the wider one than in the narrower, that gain is left out, as is any smaller repulsion."}, "checks_against_measurements": ["This model missed our pass mark against published processes (70% of each outcome right, and temperatures within 50 K, better than guessing their median and 75% in order). So did an earlier version, whose cases guided its changes. It ran at its own doses, on flat faces, and is fitted to no case, but wasn't built blind to any. Growth counted, self-limited or not, at any temperature that the paper tried, unless one foreign solid stayed favoured. The figures are rev-vdW-DF2's. Its new cases are too few for a pass. Of 6 processes that grew the metal, it grew it in 3, but all of those are just old cases with one more dose. In 6 that grew an oxide or a nitride, it grew no metal, but nothing else either. For 7 precursors, its temperatures of decomposition were a mean 219 K from the published ones (42% of the absolute temperature; +162 K with its sign), or 120 K (23%; +40 K) if their carbon can become graphite, against 85 K for guessing their median. Many of the published ones are only upper bounds, and one is disputed. On the old cases, which are no test of the changes, it grew the metal in 19 of the 24 that did (RPBE in 4, and rev-vdW-DF2 in 2 if every adsorbate crowds every other), and wrongly in 3 of the 11 that didn't. It was off by 78 K (16%; +58 K) in 18 lowest reported temperatures of growth, against 47 K for guessing, and by 267 K (50%; +255 K) in 8 of decomposition, or 126 K (24%; +37 K) with graphite, against 86 K. Temperatures outside 50 to 650 °C count as those ends, and without graphite 9 of the 15 precursors didn't decompose below 650 °C. Most of the processes that grew the metal burn the ligands of Ru, Rh or Ir, and none confirms the model's growth from a chloride, or of a silicide or an aluminide.", "Against the tabulated enthalpies of 26 whole reactions of 12 precursors (halides, carbonyls and RuO₄), for each molecule of precursor, the mean absolute error was 1.57 eV (47% of the mean size) in rev-vdW-DF2, 1.59 (47%) in r²SCAN+rVV10, 1.94 (57%) in optB88-vdW and 1.76 (52%) in RPBE. Every one was too far uphill in every method, so the methods' spread doesn't show this error. VASP repeated three of them in all but RPBE, and was a further 0.05 to 0.36 eV uphill (2% to 13% of the error). In rev-vdW-DF2, 93 differences between them of over 0.3 eV (5.1 on average) were 15% off, and 95% had the right sign. So rev-vdW-DF2 missed our pass mark (0.5 eV and 15%). For 3 that burn two precursors' ligands, the mean absolute error was 5.53 eV (8.9% of the mean size) in rev-vdW-DF2, 4.46 (7.1%) in r²SCAN+rVV10, 5.67 (9.1%) in optB88-vdW and 4.88 (7.8%) in RPBE. So rev-vdW-DF2 missed our pass mark (the same).", "Against 15 barriers of small molecules on Ru, Rh, Ir and NiAl, derived from measurements (three are those of functionals that match molecular beams, one of them RPBE), the mean absolute error was 0.41 eV (46% of the mean size) in rev-vdW-DF2, 0.50 (55%) in r²SCAN+rVV10, 0.35 (39%) in optB88-vdW and 0.16 (18%) in RPBE. On average rev-vdW-DF2 put the 7 from the gas 0.56 eV (77%) too low, the 5 splittings on the surface 0.29 eV (31%) too low and the 3 recombinations 0.28 eV (22%) too high. In rev-vdW-DF2, 29 differences between them of over 0.2 eV (0.87 on average) were 58% off, and 86% had the right sign. So rev-vdW-DF2 missed our pass mark (0.2 eV and 25%, with differences under 50% off and 85% right in sign). RPBE met it. Trends between faces are barely tested. No measured case had a halogen, a precursor or a large ligand, or was on Mo or a silicide.", "Against 9 binding energies of H, O and small molecules on Ru, Rh and Ir, derived from measurements, the mean absolute error was 0.33 eV (29% of the mean size) in rev-vdW-DF2, 0.49 (43%) in r²SCAN+rVV10, 0.33 (29%) in optB88-vdW and 0.29 (25%) in RPBE. In rev-vdW-DF2, all of them were too strong. RPBE's error is mostly that of NH₃ and two alkanes, which it binds too weakly or not at all. In rev-vdW-DF2, 7 differences between them of over 0.2 eV (0.61 on average) were 25% off, and 100% had the right sign. So rev-vdW-DF2 missed our pass mark (0.2 eV and 25%, with differences under 50% off and 85% right in sign). Trends between faces are barely tested. No measured case had a halogen, a precursor or a large ligand, or was on Mo or a compound."], "this_network": {"fragments": 66, "steps": {"with a saddle": 89, "with no saddle on their lowest proposed path": 1, "dropped, since a fragment of theirs falls apart by itself": 1}, "layers": 14}, "how_steps_are_given": "Each functional's list is the reaction energy and the barrier (electronic, in eV), and log10 of the rate constant per second at 200, 300 and 400 °C. All are for the bare face, and count from reactants that lie apart, so crowding changes them. A rate is the constant times each reactant's coverage, and a landing's is for one site at its dose's pressure. The bonds and the prefactor are rev-vdW-DF2's, and the prefactor goes with the electronic barrier at 300 °C. The lists of fastest steps rank only scissions, chosen transfers and desorption, and not additions or most other reverse steps, which may be faster.", "cycle": {"simulation": "rev-vdW-DF2's at 400 °C", "outcome": "no growth of NiSi, with solid SiC favoured", "route": "A closed route for one unit of film, which doesn't run at any useful rate. It's pieced together from the commonest steps in any of that simulation's cycles, with a preference for taking up a co-reactant and for ordinary by-products.", "net": {"reaction": "NiCp2(g) + 2 SiH3Cl(g) → NiSi(s) + 2 CpH(g) + SiCl2(g) + 2 H2(g)", "electronic energy, and free energy at 200, 300 and 400 °C with each gas at 1 bar, in eV": {"rev-vdW-DF2": [-0.81, -2.01, -2.26, -2.5], "r²SCAN+rVV10": [-0.02, -1.22, -1.47, -1.71], "optB88-vdW": [-0.63, -1.83, -2.08, -2.32], "RPBE": [-0.61, -1.8, -2.05, -2.29]}, "agreement": "The functionals agree on the sign at 300 °C, where they differ by up to 0.79 eV, or 40% of its mean size.", "by_other_methods": {"about": "Enthalpy at 298 K, partly from measurement. The gases and the solid's free atoms are in each method, in Gaussians, with rev-vdW-DF2's vibrations. The atoms condense by their elements' measured enthalpies of sublimation (CRC Handbook, 2000), and a compound forms from its elements in rev-vdW-DF2. It has no spin–orbit coupling, whose lowering of a heavy atom would put deposition further downhill. No rate or simulation uses it. Against the tabulated enthalpies of 12 reductions of gaseous halides and oxides by H₂, the mean absolute error was 0.46 eV (20% of the mean size) in ωB97M-V, 0.55 (23%) in ωB97M(2) and 0.35 (15%) in CCSD(T). So ωB97M-V missed our pass mark (0.5 eV and 15%). On the 26 reactions by which the slabs' methods were checked, the mean absolute error was 0.72 eV (21% of the mean size) in ωB97M-V, 0.85 (25%) in ωB97M(2) and 0.32 (9.4%) in CCSD(T). On the 3 that burn ligands, the mean absolute error was 1.68 eV (2.7% of the mean size) in ωB97M-V, 1.68 (2.7%) in ωB97M(2) and 0.32 (2.1%) in CCSD(T) (on the 1 that gave a value). No scored case had Rh or Ir. The double hybrid ωB97M(2) can break down on Ni and Co complexes: it gives 4.0 eV for Ni(CO)4 → Ni + 4 CO, over twice CCSD(T)'s 1.9. No scored case had Co.", "enthalpy_at_25_°C_eV": {"CCSD(T)": 0.05, "ωB97M-V": -0.57, "ωB97M(2)": 0.43}}}, "doses": [{"dose": "NiCp2", "sum": "NiCp2(g) + Si* + 2 H* → NiSi(s) + 2 CpH(g)", "steps": [{"step": "NiCp2(g) → NiCp2*", "rev-vdW-DF2": [-1.91, 0.0, 3.8, 3.7, 3.7], "r²SCAN+rVV10": [-1.77, 0.0, 3.8, 3.7, 3.7], "optB88-vdW": [-1.91, 0.0, 3.8, 3.7, 3.7], "RPBE": [-0.67, 0.0, 3.8, 3.3, 2.6]}, {"step": "NiCp2* → Ni(Cp)* + (Cp)*", "rev-vdW-DF2": [-2.66, 1.35, -0.8, 1.7, 3.4], "r²SCAN+rVV10": [-2.93, 1.48, -2.2, 0.5, 2.4], "optB88-vdW": [-2.57, 1.35, -0.7, 1.7, 3.4], "RPBE": [-1.98, 1.57, -3.1, -0.3, 1.7], "bonds_at_the_saddle": "Ni–C 2.01 Å", "log10_prefactor": 13.5}, {"step": "Ni(Cp)* → Ni* + (Cp)*", "rev-vdW-DF2": [-0.29, 1.06, 1.6, 3.6, 4.9], "r²SCAN+rVV10": [-0.38, 1.1, 1.3, 3.3, 4.7], "optB88-vdW": [-0.23, 1.04, 1.9, 3.8, 5.2], "RPBE": [-0.02, 1.24, -0.3, 2.0, 3.6], "bonds_at_the_saddle": "Ni–C 2.95 Å", "log10_prefactor": 12.9}, {"step": "(Cp)* + H* → CpH*", "times": "2", "rev-vdW-DF2": [0.35, 1.22, 0.4, 2.6, 4.1], "r²SCAN+rVV10": [0.45, 1.38, -1.3, 1.2, 3.0], "optB88-vdW": [0.37, 1.24, 0.2, 2.4, 4.0], "RPBE": [0.32, 1.19, 0.7, 2.9, 4.4], "bonds_at_the_saddle": "C–H 1.46 Å", "log10_prefactor": 13.3}, {"step": "CpH* → CpH(g)", "times": "2", "rev-vdW-DF2": [1.98, 1.98, -1.5, 2.1, 4.6], "r²SCAN+rVV10": [2.3, 2.3, -4.9, -0.7, 2.2], "optB88-vdW": [1.89, 1.89, -0.5, 2.9, 5.2], "RPBE": [0.78, 0.78, 11.3, 12.7, 13.1], "log10_prefactor": 19.5}, {"step": "Ni* → Ni(s)", "reaction_energy_eV": {"rev-vdW-DF2": 0.51, "r²SCAN+rVV10": 0.51, "optB88-vdW": 0.49, "RPBE": 0.59}}, {"step": "Ni(s) + Si* → NiSi(s)", "reaction_energy_eV": {"rev-vdW-DF2": -0.52, "r²SCAN+rVV10": -0.36, "optB88-vdW": -0.51, "RPBE": -0.45}}]}, {"dose": "SiH3Cl", "sum": "2 SiH3Cl(g) → SiCl2(g) + 2 H2(g) + Si* + 2 H*", "steps": [{"step": "SiH3Cl(g) → SiH3Cl*", "times": "2", "rev-vdW-DF2": [-0.35, 0.0, 5.0, 5.0, 4.9], "r²SCAN+rVV10": [-0.37, 0.0, 5.0, 5.0, 4.9], "optB88-vdW": [-0.41, 0.0, 5.0, 5.0, 4.9], "RPBE": [0.18, 0.18, 0.7, 1.3, 1.7]}, {"step": "SiH3Cl* → SiH2Cl* + H*", "times": "2", "rev-vdW-DF2": [-1.26, 0.17, 9.8, 10.1, 10.3], "r²SCAN+rVV10": [-1.47, 0.14, 10.2, 10.4, 10.6], "optB88-vdW": [-1.24, 0.22, 9.2, 9.6, 9.9], "RPBE": [-1.21, 0.27, 8.8, 9.3, 9.6], "bonds_at_the_saddle": "Si–H 1.50 Å", "log10_prefactor": 11.6}, {"step": "SiH2Cl* → SiHCl* + H*", "times": "2", "rev-vdW-DF2": [-0.5, 0.47, 8.2, 9.0, 9.5], "r²SCAN+rVV10": [-0.61, 0.36, 9.3, 9.9, 10.3], "optB88-vdW": [-0.44, 0.6, 6.7, 7.8, 8.5], "RPBE": [-0.53, 0.51, 7.7, 8.6, 9.2], "bonds_at_the_saddle": "Si–H 2.12 Å", "log10_prefactor": 13.1}, {"step": "SiHCl* → SiCl* + H*", "times": "2", "rev-vdW-DF2": [-0.83, 0.28, 9.7, 10.2, 10.5], "r²SCAN+rVV10": [-1.05, 0.26, 9.9, 10.3, 10.7], "optB88-vdW": [-0.73, 0.32, 9.2, 9.8, 10.2], "RPBE": [-0.76, 0.37, 8.7, 9.4, 9.8], "bonds_at_the_saddle": "Si–H 1.50 Å", "log10_prefactor": 12.6}, {"step": "SiCl* → Cl* + Si*", "rev-vdW-DF2": [-0.37, 0.65, 5.4, 6.6, 7.4], "r²SCAN+rVV10": [-0.43, 0.63, 5.6, 6.8, 7.6], "optB88-vdW": [-0.37, 0.72, 4.6, 5.9, 6.9], "RPBE": [-0.32, 0.76, 4.2, 5.6, 6.6], "bonds_at_the_saddle": "Si–Cl 2.78 Å", "log10_prefactor": 12.3}, {"step": "SiCl* + Cl* → SiCl2*", "rev-vdW-DF2": [0.84, 1.19, -0.3, 1.9, 3.4], "r²SCAN+rVV10": [1.06, 1.4, -2.5, 0.1, 1.9], "optB88-vdW": [0.74, 1.2, -0.4, 1.8, 3.4], "RPBE": [0.78, 1.32, -1.7, 0.7, 2.4], "bonds_at_the_saddle": "Cl–Si 2.42 Å", "log10_prefactor": 12.3}, {"step": "SiCl2* → SiCl2(g)", "rev-vdW-DF2": [2.4, 2.4, -7.6, -3.3, -0.4], "r²SCAN+rVV10": [2.8, 2.8, -11.8, -6.9, -3.4], "optB88-vdW": [2.39, 2.39, -7.5, -3.3, -0.3], "RPBE": [1.79, 1.79, -1.1, 2.0, 4.2], "log10_prefactor": 17.7}, {"step": "2 H* → H2*", "times": "2", "rev-vdW-DF2": [1.15, 1.33, -0.4, 2.0, 3.7], "r²SCAN+rVV10": [1.43, 1.52, -2.3, 0.4, 2.3], "optB88-vdW": [1.15, 1.39, -1.0, 1.5, 3.2], "RPBE": [1.08, 1.35, -0.6, 1.8, 3.5], "bonds_at_the_saddle": "H–H 0.88 Å", "log10_prefactor": 13.7}, {"step": "H2* → H2(g)", "times": "2", "rev-vdW-DF2": [0.07, 0.07, 10.9, 10.9, 10.8], "r²SCAN+rVV10": [0.06, 0.06, 11.0, 11.0, 10.9], "optB88-vdW": [0.08, 0.08, 10.7, 10.7, 10.7], "RPBE": [-0.02, 0.0, 11.8, 11.6, 11.4], "log10_prefactor": 11.5}]}]}, "competing_reactions": {"fastest_steps_of_each_reactant_and_ligand": {"NiCp2*": [{"step": "NiCp2* → Ni(cyclo[CCHCHCHCH])(Cp)* + H*", "rev-vdW-DF2": [-1.8, 0.97, 4.0, 5.6, 6.7], "r²SCAN+rVV10": [-1.97, 0.92, 4.6, 6.1, 7.1], "optB88-vdW": [-1.86, 0.99, 3.8, 5.4, 6.6], "RPBE": [-1.19, 1.13, 2.3, 4.2, 5.5], "bonds_at_the_saddle": "C–H 1.59 Å", "log10_prefactor": 14.1}, {"step": "NiCp2* → NiCp2(g)", "rev-vdW-DF2": [1.91, 1.91, -0.8, 2.6, 5.0], "r²SCAN+rVV10": [1.77, 1.77, 0.7, 3.8, 6.0], "optB88-vdW": [1.91, 1.91, -0.8, 2.6, 5.0], "RPBE": [0.67, 0.67, 12.4, 13.1, 13.1], "log10_prefactor": 19.4}, {"step": "NiCp2* → Ni(Cp)* + (Cp)*", "values": "as above"}], "SiH3Cl*": [{"step": "SiH3Cl* → SiH3Cl(g)", "rev-vdW-DF2": [0.35, 0.35, 11.6, 12.1, 12.4], "r²SCAN+rVV10": [0.37, 0.37, 11.5, 12.0, 12.3], "optB88-vdW": [0.41, 0.41, 11.0, 11.6, 11.9], "RPBE": [-0.18, 0.0, 13.0, 13.1, 13.1], "log10_prefactor": 15.2}, {"step": "SiH3Cl* → SiH2Cl* + H*", "values": "as above"}, {"step": "SiH3Cl* → SiH3* + Cl*", "rev-vdW-DF2": [-1.33, 6.8, 7.7, 8.3], "r²SCAN+rVV10": [-1.53, 0.44, 7.2, 8.0, 8.6], "optB88-vdW": [-1.3, 0.55, 6.1, 7.1, 7.8], "RPBE": [-1.27, 0.61, 5.5, 6.6, 7.4], "bonds_at_the_saddle": "Si–Cl 2.31 Å", "log10_prefactor": 11.9}], "(Cp)*": [{"step": "(Cp)* → cyclo[CCHCHCHCH]* + H*", "rev-vdW-DF2": [0.35, 1.64, -2.6, 0.2, 2.2], "r²SCAN+rVV10": [0.31, 1.68, -3.1, -0.1, 1.9], "optB88-vdW": [0.28, 1.65, -2.8, 0.1, 2.1], "RPBE": [0.14, 1.78, -4.1, -1.0, 1.1], "bonds_at_the_saddle": "C–H 1.87 Å", "log10_prefactor": 14.6}, {"step": "(Cp)* → CHCHCHCHCH*", "rev-vdW-DF2": [0.45, 1.62, -3.4, -0.5, 1.6], "r²SCAN+rVV10": [0.36, 1.63, -3.6, -0.6, 1.5], "optB88-vdW": [0.39, 1.65, -3.7, -0.7, 1.4], "RPBE": [0.47, 1.68, -4.0, -1.0, 1.1], "bonds_at_the_saddle": "C–C 2.28 Å", "log10_prefactor": 13.8}]}, "the_precursor_alone": {"about": "One dose and purge of the precursor on the clean face at 400 °C, in rev-vdW-DF2's simulation.", "gases_given_off_less_taken_up_per_nm2": {"NiCp2(g)": -2.2, "H2(g)": 1.7, "CpH(g)": 1.7, "C2H2(g)": 0.086}, "left_on_each_nm2": {"cyclo[CCCHCHCH]*": 2.6, "Si*": 2.6, "Ni*": 1.4, "CHCHCH*": 0.075}, "one_of_its_routes": "NiCp2(g) → Ni* + CpH(g) + cyclo[CCCHCHCH]* + 1/2 H2(g)", "steps": [{"step": "NiCp2(g) → NiCp2*", "values": "as above"}, {"step": "NiCp2* → Ni(cyclo[CCHCHCHCH])(Cp)* + H*", "values": "as above"}, {"step": "Ni(cyclo[CCHCHCHCH])(Cp)* → Ni(Cp)* + cyclo[CCHCHCHCH]*", "rev-vdW-DF2": [-0.51, 0.06, 11.9, 12.0, 12.1], "r²SCAN+rVV10": [-0.65, 0.07, 11.8, 11.9, 12.0], "optB88-vdW": [-0.42, 0.02, 12.3, 12.4, 12.4], "RPBE": [-0.65, 0.0, 12.7, 12.6, 12.6], "bonds_at_the_saddle": "Ni–C 2.81 Å", "log10_prefactor": 12.5}, {"step": "Ni(Cp)* → Ni* + (Cp)*", "values": "as above"}, {"step": "cyclo[CCHCHCHCH]* → cyclo[CCCHCHCH]* + H*", "rev-vdW-DF2": [-0.51, 0.87, 5.7, 7.0, 7.9], "r²SCAN+rVV10": [-0.6, 0.93, 5.0, 6.5, 7.5], "optB88-vdW": [-0.53, 0.92, 5.1, 6.6, 7.6], "RPBE": [-0.54, 0.88, 5.5, 6.8, 7.8], "bonds_at_the_saddle": "C–H 1.49 Å", "log10_prefactor": 14.6}, {"step": "(Cp)* + H* → CpH*", "values": "as above"}, {"step": "CpH* → CpH(g)", "values": "as above"}, {"step": "2 H* → H2*", "times": "1/2", "values": "as above"}, {"step": "H2* → H2(g)", "times": "1/2", "values": "as above"}]}, "by_thermodynamics": {"about": "Each reactant's most favourable overall reaction by itself or with the film, whatever its rate, among the calculated solids and this network's gases, by rev-vdW-DF2's free energy at 300 °C.", "NiCp2": {"reaction": "21 NiSi(s) + NiCp2(g) → 11 Ni2Si(s) + 10 SiC(s) + 5 H2(g)", "electronic energy, and free energy at 200, 300 and 400 °C with each gas at 1 bar, in eV": {"rev-vdW-DF2": [-5.18, -7.86, -8.22, -8.56], "r²SCAN+rVV10": [-6.18, -8.87, -9.23, -9.57], "optB88-vdW": [-5.91, -8.59, -8.95, -9.29], "RPBE": [-2.12, -4.8, -5.16, -5.5]}, "agreement": "The functionals agree on the sign at 300 °C, where they differ by up to 4.07 eV, or 52% of its mean size."}, "SiH3Cl": {"reaction": "3/4 NiSi(s) + SiH3Cl(g) → 3/4 NiSi2(s) + 1/4 SiCl4(g) + 3/2 H2(g)", "electronic energy, and free energy at 200, 300 and 400 °C with each gas at 1 bar, in eV": {"rev-vdW-DF2": [-0.2, -0.54, -0.6, -0.66], "r²SCAN+rVV10": [-0.25, -0.59, -0.65, -0.71], "optB88-vdW": [-0.09, -0.43, -0.49, -0.55], "RPBE": [-0.02, -0.36, -0.42]}}}, "decomposition_in_the_gas": {"method": "Single points in Gaussian bases in our DFT code, on PBE0-D3(BJ) structures, for the single steps that a search with the learned potential OrbMol-v2 found likeliest. Saddles have transition-state theory's rates, and bonds that break without one a ceiling, from rejoining at every collision. The rates are for 10 Pa of the vapour in 100 Pa of N2, and are forward ones alone, so less is lost where the products rejoin. Surfaces, chains and routes of several steps aren't counted, and can be far faster. Against 5 measured rates of silanes' and aluminium alkyls' eliminations at high pressure, the rates were off by a mean factor of 18.1 in ωB97M-V, 19.8 in PBE0-D3(BJ) and 86.0 in r²SCAN-D4. As free-energy barriers, in ωB97M-V, 8 differences between them of over 0.2 eV (0.68 on average) were 29% off, and 100% had the right sign. So ωB97M-V missed our pass mark (tenfold, with differences under 50% off and 85% right in sign). No transition metal's rate was checked, nor the slowing at low pressure. These rates aren't in the simulation.", "NiCp2": {"fastest_at_400_°C": "NiCp2 → NiCp + Cp", "doubts": ["Some of these results are doubtful; see the notes after them."], "log10 of a ceiling on the calculated channels' forward rate per second at 200, 300 and 400 °C": {"ωB97M-V": [-16.3, -10.0, -5.5], "PBE0-D3(BJ)": [-17.3, -10.8, -6.2], "r²SCAN-D4": [-20.6, -13.5, -8.5], "ωB97M(2)": [-19.8, -12.8, -7.9], "CCSD(T)": [-20.6, -13.5, -8.5]}, "notes_on_the_results": {"doubts": ["ωB97M-V's energy of NiCp2 → NiCp + Cp is 38 kJ/mol below CCSD(T)'s 390 (both electronic), so the main value is unsure."]}}, "SiH3Cl": {"fastest_at_400_°C": "SiH3Cl → SiHCl + H2", "log10 of the calculated channels' forward rate per second at 200, 300 and 400 °C": {"ωB97M-V": [-16.1, -11.2, -7.7], "PBE0-D3(BJ)": [-14.9, -10.2, -6.9], "r²SCAN-D4": [-14.4, -9.8, -6.6], "ωB97M(2)": [-17.2, -12.1, -8.5], "CCSD(T)": [-16.5, -11.5, -8.0]}}}}, "simulated_growth": {"about": "Simulated every 25 °C. Growth is the metal's atoms a nm² in the last cycle, and counts from 0.15. It's unlimited, as in chemical vapour deposition, if it's over 30 or if a dose of the precursor by itself still deposits over a quarter as much after 200 to 1,900 s of it, on the shared steps, which lack any traps or routes that this cycle's add. That deposit may then still be changing, by tenfold or more. What one reactant deposits otherwise is named at about that share, and etching is a net loss of the metal. Such rates assume an endless supply of gas. Self-limited growth needn't be saturated, since the cycle may clear the residues that stop a reactant by itself. A window is where growth is self-limited, the metal's share of the deposit is within 9 at.% of the film's, the precursor doesn't go on depositing with its residues, and no foreign solid is named. One is named only if it's favoured at the end of every dose (in unlimited growth, of the precursor's), among the elements and the incomplete set of compounds, nearly all binary, that were calculated. The face also has to hold over one atom a nm² of each of its foreign elements, even if only in whole ligands, so a solid may be favoured within a window too. Of several, the one that gains most for each of its atoms is named, though another may be more stable. All four functionals put every checked deposition from a halide, a carbonyl or RuO4 too far uphill, by about half of its enthalpy's mean size, so a lack of growth, or etching, may be false even where they agree.", "doubt": "The precursor's carbon has no sink in the model's main runs, so any that stays shuts the face, and limits the growth by assumption. A lack of deposition by the precursor alone, or a window's upper end, is therefore no sign that it's stable. In the other limit, if its carbon can also become graphite with no barrier, which may be too easy, the precursor alone first goes on depositing at 525 °C in rev-vdW-DF2. Only bare C atoms and chains become graphite, so any other fragments can jam the face, and delay that by over 100 K.", "rev-vdW-DF2": {"outcomes": {"50 to 100 °C": "no growth of NiSi", "125 to 175 °C": "no growth of NiSi, with solid SiC favoured", "200 to 325 °C": "no growth of NiSi, with solid C favoured", "350 to 600 °C": "no growth of NiSi, with solid SiC favoured", "625 to 650 °C": "no growth of NiSi, with solid C favoured"}, "°C": [100, 150, 200, 250, 300, 350, 400], "Ni in a cycle": [0, 0, 0, 0, 0, 0, 0], "Si in a cycle": [0, 0.0053, 0.049, 0, 0, 0, 0], "Ni from the precursor alone, with no sink for its carbon": [0, 0, 0, 0, 0, 0, 0], "Ni from the precursor alone, if its residues can form solids, and its carbon graphite, with no barrier": [0, 0, 0, 0, 0, 0, 0], "still_changing_in_the_last_cycle": "175 to 225 °C", "C left in broken ligands by its first dose": [7.5, 24, 26, 24, 18, 14, 13], "at_400_°C_where_the_cycles_give_no_growth": {"left_on_each_nm2": {"Si*": 13, "cyclo[CCCHCHCH]*": 2.6}, "most_limiting_step": "None was found within a few cycles, but making CHCHCH* → C2H2* + CH* ten times faster both ways helps later. Over the last 20 of 200 more cycles the mean growth is 3e-05 with that haste, and 1.1e-05 without. No other step was followed so long."}}, "r²SCAN+rVV10": {"outcomes": {"50 to 125 °C": "no growth of NiSi", "150 to 225 °C": "no growth of NiSi, with solid SiC favoured", "250 to 325 °C": "no growth of NiSi, with solid C favoured", "350 to 650 °C": "no growth of NiSi, with solid SiC favoured"}, "°C": [100, 150, 200, 250, 300, 350, 400], "Ni in a cycle": [0, 0, 0, 0, 0, 0, 0], "Si in a cycle": [0, 0, 0.013, 0.025, 0, 0, 0], "Ni from the precursor alone, with no sink for its carbon": [0.013, 0, 0, 0, 0, 0, 0], "Ni from the precursor alone, if its residues can form solids, and its carbon graphite, with no barrier": [0.013, 0, 0, 0, 0, 0, 0], "still_changing_in_the_last_cycle": "200 and 275 °C", "C left in broken ligands by its first dose": [6.9, 17, 24, 21, 17, 13, 13], "at_400_°C_where_the_cycles_give_no_growth": {"left_on_each_nm2": {"Si*": 13, "cyclo[CCCHCHCH]*": 2.5, "C2*": 0.11}, "most_limiting_step": "CHCHCH* → C2H2* + CH*, in the dose and purge of SiH3Cl. Its barrier on the bare face is 1.60 eV. Made ten times faster both ways, it raises the growth a few cycles later from 8.4e-05 to 0.0002, the most of 20 tried that pile up no residue. Over the last 20 of 200 more cycles the mean growth is 0.00016 with that haste, and 4.7e-05 without."}}, "optB88-vdW": {"outcomes": {"50 to 125 °C": "no growth of NiSi", "150 to 250 °C": "no growth of NiSi, with solid SiC favoured", "275 to 300 °C": "no growth of NiSi, with solid C favoured", "325 to 625 °C": "no growth of NiSi, with solid SiC favoured", "650 °C": "no growth of NiSi, with solid C favoured"}, "°C": [100, 150, 200, 250, 300, 350, 400], "Ni in a cycle": [0, 0.022, 0, 0, 0, 0, 0], "Si in a cycle": [0, 0.029, 0.094, 0, 0, 0, 0], "Ni from the precursor alone, with no sink for its carbon": [0, 0, 0, 0, 0, 0, 0], "Ni from the precursor alone, if its residues can form solids, and its carbon graphite, with no barrier": [0, 0, 0, 0, 0, 0, 0], "still_changing_in_the_last_cycle": "50 and 150 °C", "C left in broken ligands by its first dose": [8.6, 26, 26, 24, 19, 14, 13], "at_400_°C_where_the_cycles_give_no_growth": {"left_on_each_nm2": {"Si*": 13, "cyclo[CCCHCHCH]*": 2.6}, "most_limiting_step": "None was found within a few cycles, but making CHCHCH* → C2H2* + CH* ten times faster both ways helps later. Over the last 20 of 200 more cycles the mean growth is 4e-05 with that haste, and 1.7e-05 without. No other step was followed so long."}}, "RPBE": {"outcomes": {"50 to 650 °C": "no growth of NiSi"}, "°C": [100, 150, 200, 250, 300, 350, 400], "Ni in a cycle": [0, 0, 0, 0, 0, 0, 0], "Si in a cycle": [0, 0, 0, 0, 0, 0, 0.0061], "Ni from the precursor alone, with no sink for its carbon": [0, 0, 0, 0, 0, 0, 0], "Ni from the precursor alone, if its residues can form solids, and its carbon graphite, with no barrier": [0, 0, 0, 0, 0, 0, 0], "still_changing_in_the_last_cycle": "500 to 525 and 625 to 650 °C", "C left in broken ligands by its first dose": [0, 0, 0, 0, 0, 0, 0], "at_400_°C_where_the_cycles_give_no_growth": {"left_on_each_nm2": {"Si*": 2.6, "Ni*": 1.7}, "most_limiting_step": "None was confirmed. Making SiH3Cl* → SiH2Cl* + H* ten times faster both ways raises the growth a few cycles later from 0.0049 to 0.045, the most of 12 tried that pile up no residue, but that gain fades. Over the last 20 of 200 more cycles the mean growth is 0.00035 with that haste, and 0.0038 without. No other step was followed so long."}}, "rev-vdW-DF2, if every adsorbate crowds every other": {"50 to 125 °C": "no growth of NiSi", "150 °C": "no growth of NiSi, with solid SiC favoured", "175 to 500 °C": "no growth of NiSi, with solid C favoured", "525 to 575 °C": "self-limited growth, with solid C favoured", "600 to 625 °C": "self-limited growth", "650 °C": "self-limited growth; the precursor by itself deposits more if its residues can form Ni3C (which is unstable to its elements at 300 °C, and so stands for an impure film)"}, "rev-vdW-DF2, if a metal atom can join or leave the film with one halogen, as at a kink": {"50 to 100 °C": "no growth of NiSi", "125 to 175 °C": "no growth of NiSi, with solid SiC favoured", "200 to 325 °C": "no growth of NiSi, with solid C favoured", "350 to 600 °C": "no growth of NiSi, with solid SiC favoured", "625 to 650 °C": "no growth of NiSi, with solid C favoured"}}, "one_simulated_cycle": {"about": "Cycle 100 of rev-vdW-DF2's simulation at 400 °C, on each nm². Only the largest amounts are given.", "doses": [{"dose": "NiCp2", "gases_given_off_less_taken_up": {}, "left_after_its_purge": {"Si*": 13, "cyclo[CCCHCHCH]*": 2.6}, "change_in_solids": {}}, {"dose": "SiH3Cl", "gases_given_off_less_taken_up": {}, "left_after_its_purge": {"Si*": 13, "cyclo[CCCHCHCH]*": 2.6}, "change_in_solids": {}}]}, "simulated_window_up_to_400_°C": {"rev-vdW-DF2": "none", "r²SCAN+rVV10": "none", "optB88-vdW": "none", "RPBE": "none", "agreement": "No functional has one.", "rev-vdW-DF2, if every adsorbate crowds every other": "none", "rev-vdW-DF2, if a metal atom can join or leave the film with one halogen, as at a kink": "none"}}